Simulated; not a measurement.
{"formula": "Sc6FeSb2", "space_group": "P-62m", "property": "plasma frequency and Fermi velocity", "method": {"name": "r²SCAN", "program": "The DFT code and BoltzTraP2 26.3.1", "known_error": "In our tests on 28 metals, its plasma frequencies missed the measured ones by 13% in the median and were mostly too high, most of all in the magnets Fe and FeSn, at 1.7 and 2.6 times the measured."}, "notes": ["BoltzTraP2 interpolated the bands from 108 irreducible k-points. The sums over the Fermi surface are at 300 K, without spin–orbit coupling. The plasma frequency is Drude's, unscreened. All electrons are taken to have one mean free path λ, which isn't calculated. Correlations that make electrons heavier are left out.", "These are the figures of the magnetic order that is given, and can change much with that order.", "The remaining notes are on the crystal's structure and ground state.", "r²SCAN puts the magnetic metals Cr, Fe and Co too low in energy beside many of their compounds, so one that has been made can seem unstable, most of all where that element is among its competing phases.", "r²SCAN can give a metal moments that are too large, or that the real one lacks, and can choose the wrong order."], "structure": {"cell": {"a": 7.645, "c": 3.948}, "sites": [["Sc", "3f", 0.3917, 0, 0], ["Sc", "3g", 0.7637, 0, 0.5], ["Fe", "1a", 0, 0, 0], ["Sb", "2d", "1/3", "2/3", 0.5]], "relaxed_in": "r²SCAN", "starting_structure": "a measured one from the Crystallography Open Database"}, "values": {"plasma_frequency_eV": 1.77, "rms_fermi_velocity_1e5_m_per_s": 2.04, "resistivity_times_mean_free_path_1e-16_ohm_m2": 34.7, "lowest_plasma_frequency_eV": 1.69, "highest_plasma_frequency_eV": 1.93, "resistivity_times_mean_free_path_along_best_axis_1e-16_ohm_m2": 29.2, "resistivity_times_mean_free_path_along_worst_axis_1e-16_ohm_m2": 38.3, "spin_polarisation_of_current_percent": 31}, "ground_state": {"method": "r²SCAN", "program": "dft", "energy_above_hull_meV_per_atom": 19, "magnetic_order": "ferromagnetic"}, "notes_on_the_results": {"notes": ["The plasma frequency is 1.69 eV in the ab plane and 1.93 along c, with a root mean square of 1.77.", "The resistivity times λ is 38.3 × 10⁻¹⁶ Ω m² in the ab plane and 29.2 along c, with a harmonic mean of 34.7.", "The mean plasma frequency is 1.43 eV for the majority spin and 1.04 eV for the minority spin, which add in squares. In these sums the two spins have 0.52 and 0.12 states per eV and atom, with root-mean-square velocities of 1.83 and 2.74 × 10⁵ m/s. With one relaxation time, the current's spin polarisation is 31%, in favour of the majority spin."]}, "run_times": {"this_property": ["r²SCAN single point with band energies, 3 runs (9 atoms, 624 k-points, spin-polarised): from 40 s (bands at 49 k-points) to 74 s (bands at 320 k-points) on 16 vCPUs (AMD EPYC), summing to 2.6 min.", "BoltzTraP2, band interpolation and Boltzmann transport, 2 runs (9 atoms, 14 bands): 5 s (49 irreducible k-points) and 5 s (108 irreducible k-points) on 4 vCPUs (Intel Xeon).", "Together these used 43 vCPU-minutes."]}}